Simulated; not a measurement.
{"formula": "Rb2IrH7", "space_group": "C2/c", "property": "relaxed structure and formation energy", "method": {"name": "r²SCAN", "program": "dft", "known_error": "On compounds other than oxides and halides in our tests, it missed measured formation enthalpies by 0.06 eV per atom and volumes by 1.6% on average. Its competing phases and elements may have used any of our builds. Put on one zero, their energies agreed within 0.13 meV per atom in nine of ten, but about one magnetic run in fifty ended in another state."}, "notes": ["A learned potential took the relaxation's first steps, and DFT finished it. No distortion of lower symmetry was looked for, except any that an order of spins or orbitals brings, so the crystal may be unstable against one.", "The values with spin–orbit coupling rest on a further run, with no atom moved. All the others leave it out.", "The hull is built from a list of measured and predicted phases of these elements, in the same method. Most of those were relaxed by a learned potential and then loosely by DFT, which in a few left the potential's cell as it was.", "In our tests the cohesive energies of 22 transition metals missed by 0.4 eV per atom on average, and a compound carries its elements' errors in proportion.", "The formation energy leaves out zero-point energy, which matters with so much hydrogen.", "A label such as H1 counts that element's sites, in the structure's order.", "The formation energy is relative to bcc Rb, fcc Ir and H₂ molecules.", "The gap in r²SCAN is typically 20 to 30% too narrow, by our tests.", "With spin–orbit coupling a gap in r²SCAN is usually too narrow, so it needn't be nearer the real one than the gap without."], "structure": {"cell": {"a": 13.287, "b": 5.369, "c": 10.634, "beta": 127.02}, "sites": [["Rb", "8f", 0.1575, 0.0005, 0.0531], ["Ir", "4e", 0, 0.4964, 0.25], ["H", "4e", 0, 0.7969, 0.25], ["H", "8f", 0.0604, 0.2534, 0.2239], ["H", "8f", 0.0788, 0.4002, 0.6887], ["H", "8f", 0.1259, 0.4971, 0.4386]], "relaxed_in": "r²SCAN", "before_relaxation": {"source": "a guess, made by putting other elements into another crystal's structure, and relaxing or resizing it with learned potentials", "space_group": "C2/c", "cell": {"a": 13.328, "b": 5.393, "c": 10.656, "beta": 126.56}, "sites": [["Rb", "8f", 0.1567, 0.0175, 0.0513], ["Ir", "4e", 0, 0.4777, 0.25], ["H", "4e", 0, 0.7771, 0.25], ["H", "8f", 0.0586, 0.2367, 0.2192], ["H", "8f", 0.0741, 0.4133, 0.6835], ["H", "8f", 0.1274, 0.4787, 0.4356]]}}, "values": {"formation_energy_eV_per_atom": -0.365, "energy_above_hull_meV_per_atom": 8, "cohesive_energy_eV_per_atom": 2.86, "band_gap_eV": 4.31, "gap_is_direct": false, "least_direct_gap_eV": 4.35, "density_g_per_cm3": 4.06, "volume_Å3_per_atom": 15.14, "magnetic_order": "none", "formation_energy_with_spin_orbit_eV_per_atom": -0.364, "band_gap_with_spin_orbit_eV": 4.15, "least_direct_gap_with_spin_orbit_eV": 4.18, "dimensions_of_bonding": 3, "is_polar": false, "nearest_neighbours_Å": {"Ir–H": 1.61, "Rb–H": 2.8}, "neighbours": {"Rb": "11 H at 2.80 to 3.37 Å", "Ir": "7 H at 1.61 to 1.67 Å [IrH₇ pentagonal bipyramid]", "H1": "1 Ir at 1.61 Å and 2 Rb at 2.80 Å", "H2": "1 Ir at 1.64 Å and 4 Rb at 2.94 to 3.28 Å", "H3": "1 Ir at 1.63 Å and 2 Rb at 2.92 and 3.10 Å", "H4": "1 Ir at 1.67 Å and 3 Rb (1 at 2.83, 1 at 2.86 and 1 at 2.88 Å)"}, "shortest_distances_of_other_pairs_Å": {"Rb–Rb": 3.62, "Rb–Ir": 3.69}, "lowest_mixture_of_other_formulas": [{"formula": "RbIrH8", "space_group": "I422", "share_of_atoms": 0.5, "formation_energy_eV_per_atom": -0.219, "structure_is_from": "our own calculations"}, {"formula": "Rb3IrH6", "space_group": "Fm-3m", "share_of_atoms": 0.5, "formation_energy_eV_per_atom": -0.444, "structure_is_from": "OQMD"}], "energy_above_that_mixture_meV_per_atom": -33}, "notes_on_the_results": {"notes": ["The crystal lies 8 meV per atom above another structure of this formula, one from our own calculations in space group P2_1. That structure has a formation energy of −0.373 eV per atom and 16.3 Å³ per atom, and is listed with 20 atoms in its primitive cell. On its own mesh of k-points, that structure's gap is 4.3 eV in r²SCAN.", "No moments survive from a start with parallel spins.", "The band gap is indirect, from the zone-boundary point k = (1, 0, 0) to Γ. The least direct gap lies at Γ. Here k is in the reciprocal axes of the conventional cell."]}, "run_times": {"relaxation_and_ground_state": ["The learned potential PET-MAD, first guess at the structure, which DFT may not use (20 atoms): 18 s on 4 vCPUs (AMD EPYC).", "r²SCAN single point, 2 runs (20 atoms): 15 s (24 k-points) and 18 s (30 k-points, spin-polarised) on 4 vCPUs (Intel Xeon).", "r²SCAN single point (20 atoms, 160 k-points): 6 s on 16 vCPUs (AMD EPYC).", "r²SCAN relaxation (20 atoms, 30 k-points, 6 steps): 11 s on 16 vCPUs (Intel Xeon).", "r²SCAN single point with band energies (20 atoms, 45 k-points, bands at 86 k-points): 10 s on 16 vCPUs (AMD EPYC).", "r²SCAN single point with band energies (20 atoms, 45 k-points, bands at 10 k-points): 17 s on 4 vCPUs (Intel Xeon).", "r²SCAN+SOC single point with band energies, 2 runs (20 atoms, 24 k-points): 9 s (bands at 10 k-points) and 12 s (with a search for the band edges over many further k-points) on 16 vCPUs (Intel Xeon).", "Together these used 17 vCPU-minutes."]}}